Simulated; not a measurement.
{"formula": "BaLa3(BO3)4", "space_group": "R32", "property": "orbital make-up of the electronic states", "method": {"name": "r²SCAN, with Löwdin's projections of the states", "program": "our DFT code", "known_error": "In our tests on 61 crystals, our DFT code and VASP agreed within 0.05 eV on a centre and 1 point on a share nine times in ten, but another choice of orbitals often changes a share by 10 to 60% of itself, and typically moves a centre by 0.1 eV, or by 0.3 for an early metal's d and 0.7 for a metal's p."}, "notes": ["Our DFT code projects the states on free atoms' orbitals, made orthogonal by Löwdin's method, and our own script averages over energy, so counts and shares are approximate.", "A shell's centre is the mean energy of the middle 80% of its filled states, over all its element's atoms, and its marks are the means around their 10% and 90% points. Its count includes its share of the bonds, so a formally empty shell has one too.", "What a shell has below the lowest energy that is counted, as in the 2s bands of N, O and F, is left out, so its count can be short.", "Energies are from the Fermi level, and states are counted down to −12 eV, or −17 for Ba 5p. A shell may have gaps between its marks, so its centre is a mean and needn't be a level. Weight in a distant band can pull a mark far out, and the centre too.", "Densities of states are of both spins, and are converged to about 5%, except beside narrow peaks and in dips. Those at the Fermi level are averaged over about 0.1 eV, so beside a steep edge they take in its tail.", "The rest of the states lies in shells that aren't named, such as most elements' outer s, or in no orbital, as between the atoms. Most metals' empty p shells aren't projected on, so their neighbours' counts and shares take in part of that weight.", "The empty d shell of Ba is projected on for the shares, and not for the counts.", "The d shells of Ba and La are wide enough to take in part of the neighbours' states, so their weight in the filled states and at the Fermi level can be too high.", "The f shell of La is empty in the free atom, so its count is mixed in from other states, and its weight in the filled states and at the Fermi level depends much on the projection.", "These states are calculated without spin–orbit coupling, which would split Ba 5p.", "The remaining notes are on the crystal's structure and ground state.", "Without a U, r²SCAN can turn an insulating oxide or halide with moments into a metal.", "r²SCAN can give a metal moments that are too large, or that the real one lacks, and can choose the wrong order."], "caution": "The crystal's structure or ground state is in some doubt; see the notes after the results.", "structure": {"cell": {"a": 10.576, "c": 9.335}, "sites": [["Ba", "3a", 0, 0, 0], ["La", "9d", 0.5307, 0, 0], ["B", "3b", 0, 0, 0.5], ["B", "9e", 0.4672, 0, 0.5], ["O", "9e", 0.5976, 0, 0.5], ["O", "9e", 0.8695, 0, 0.5], ["O", "18f", 0.0058, 0.2039, 0.8199]], "relaxed_in": "r²SCAN", "starting_structure": "a calculated one from the Alexandria database"}, "values": {"filled_shells": {"Ba 5p": {"electrons_per_atom": 5.9, "centre_eV": -10.37, "lower_mark_eV": -10.4, "upper_mark_eV": -9.3}, "La 5d": {"electrons_per_atom": 1.1, "centre_eV": -2.96, "lower_mark_eV": -5.3, "upper_mark_eV": -1.1}, "La 4f": {"electrons_per_atom": 0.2, "centre_eV": -1.8, "lower_mark_eV": -4.6, "upper_mark_eV": -0.3}, "B 2p": {"electrons_per_atom": 1.0, "centre_eV": -3.95, "lower_mark_eV": -4.6, "upper_mark_eV": -3.3}, "O 2p": {"electrons_per_atom": 4.8, "centre_eV": -2.39, "lower_mark_eV": -5.0, "upper_mark_eV": -0.6}}, "states_at_the_fermi_level_per_eV_per_atom": 0.54, "mean_states_per_eV_per_atom_in_ranges_from_the_fermi_level": {"−1.5 to 0 eV": 0.85, "−0.3 to 0 eV": 0.63, "0 to 0.3 eV": 0.17, "0 to 1.5 eV": 0.034}, "shares_at_the_fermi_level_percent": {"O 2p": 93, "La 5d": 2, "La 4f": 2, "Ba 5d": 1, "the rest": 2}, "states_at_the_fermi_level_per_eV_per_atom_of_its_element": {"Ba 5d": 0.084, "La 5d": 0.074, "La 4f": 0.071, "B 2p": 0.004, "O 2p": 0.84}}, "ground_state": {"method": "r²SCAN", "program": "our DFT code", "energy_above_hull_meV_per_atom": 106, "magnetic_order": "ferromagnetic", "kind_of_order_is_decided_in_this_method": false}, "notes_on_the_results": {"notes": ["Within 1.5 eV of the Fermi level the density of states, per eV and atom and averaged over about 0.1 eV, is highest (1.61) at −1.20 eV. It stays above half of that from −2.03 to −0.88 eV, which reaches beyond those 1.5 eV. Within 1.5 eV of the Fermi level it is lowest (0.000) at the upper end of that range.", "The remaining notes are on the crystal's structure and ground state.", "The magnetic order is undecided, since a rougher run with opposed spins, which are slight within the atomic spheres, ended near or below parallel spins and wasn't followed up.", "The ground state's Fermi level lies about 0.2 eV below a gap of about 4.7 eV, with 1 hole between them for every 20 atoms. A functional without exact exchange, or a high symmetry, can spread out a carrier that the real crystal traps."]}, "run_times": {"this_property": ["Our DFT code, r²SCAN single point with density of states, 2 runs (20 atoms, 6×6×6 k-mesh, 10×10×10 k-mesh for the density of states, spin-polarised): 1.8 to 2.1 min each on 16 vCPUs (AMD EPYC).", "Of these, the runs added for the analysis of the shells (methods run: r²SCAN) used 34 vCPU-minutes.", "Of these, the runs added for the analysis of the Fermi level (methods run: r²SCAN) used 29 vCPU-minutes.", "A calculation may also rest on runs that weren't added for it."]}}